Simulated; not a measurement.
{"formula": "Sr2TbAlSe5", "space_group": "Cmc2_1", "property": "self-trapping of a carrier as a small polaron", "of": {"carrier": "electron"}, "method": {"name": "r²SCAN+rVV10 supercell at one k-point, searched from several distortions in PBEsol, with the carrier's self-interaction avoided by taking its energy from an orbital of the distorted, neutral cell and its forces from a run with a twentieth of it", "program": "VASP 6.6.1, with our DFT code for the permittivities", "known_error": "In 34 cases in oxides and halides, of which only three were free holes, it agreed with measurement on whether a carrier traps itself."}, "notes": ["A starting distortion around a single atom was calculated for Tb and Al, and for no other element. The 4f shell of Tb is frozen, so the electron can't go into it here. If it does in the real crystal, it is trapped more deeply.", "Only a few of the crystal's bonds and sites were distorted, so a trap elsewhere isn't ruled out.", "The remaining notes are on the crystal's structure and ground state.", "Tb is calculated as trivalent, with its 4f electrons held in the core, so their moment and levels are left out. Its PAW file is pslibrary's, regenerated with an added f projector that was set by agreement with VASP.", "The gap in r²SCAN+rVV10 is usually too narrow, but the 4f levels that are left out, above all Pr's and Tb's, can really lie inside a wide gap, and make the real one narrower still."], "values": {"trapping_energy_eV": 0.0}, "structure": {"cell": {"a": 4.088, "b": 18.367, "c": 12.823}, "sites": [["Sr", "4a", 0, 0.1168, 0], ["Sr", "4a", 0, 0.1248, 0.3561], ["Tb", "4a", 0, 0.2064, 0.655], ["Al", "4a", 0, 0.4425, 0.2549], ["Se", "4a", 0, 0.0423, 0.6505], ["Se", "4a", 0, 0.2941, 0.0053], ["Se", "4a", 0, 0.3166, 0.3137], ["Se", "4a", 0, 0.356, 0.6761], ["Se", "4a", 0, 0.4975, 0.9148]], "relaxed_in": "r²SCAN+rVV10", "starting_structure": "a calculated one from the Alexandria database"}, "ground_state": {"method": "r²SCAN+rVV10", "program": "our DFT code", "energy_above_hull_meV_per_atom": 8, "magnetic_order_without_4f_moments": "none"}, "notes_on_the_results": {"notes": ["The supercell has 54 atoms, and its images lie 11.0 Å apart. In that cell, at one mean-value k-point, away from Γ, VASP relaxed three starting distortions with PBEsol, in which none bound the electron, and then the likeliest of them with r²SCAN+rVV10. In r²SCAN+rVV10, at that k-point, the undistorted cell's lowest empty orbital is 67% on Tb, 16% on Se and 13% on Sr, counting only what lies within spheres about the atoms, which would miss much of it if it is s-like.", "No self-trapped electron was found. From the likeliest starting structure it spread too far to count as localised in both functionals, even when the forces that it exerts on the atoms were artificially increased. So the trapping energy is given as 0. A large polaron, wider than the cell, isn't ruled out."]}, "run_times": {"this_property": ["Our DFT code, r²SCAN single point, 2 runs (18 atoms): 32 s (20 k-points) and 84 s (80 k-points) on 4 vCPUs (Intel Xeon).", "Our DFT code, r²SCAN single point with band energies (18 atoms, 20 k-points, bands at 48 k-points): 29 s on 16 vCPUs (Intel Xeon).", "Our DFT code, r²SCAN single point with band energies (18 atoms, 20 k-points, bands at 9 k-points): 26 s on 4 vCPUs (Intel Xeon).", "Our DFT code, r²SCAN DFPT Γ-point phonons, permittivity and Born charges with their ground state (18 atoms, 40 k-points, 384-point k-mesh for the field's response in a reduced basis): 40 min on 16 vCPUs (Intel Xeon).", "pydefect, finite-size charge corrections: 3 s on 4 vCPUs (AMD EPYC)."]}}